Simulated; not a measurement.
{"formula": "NiGaCr4S8", "space_group": "F-43m", "property": "electronic permittivity and Born charges", "method": {"name": "HSE06 perturbation theory, with the ions held, on the structure from r²SCAN, in its magnetic order and averaged over that order's domains", "program": "dft", "known_error": "In our tests of HSE06 on 15 magnetic insulators, beside four in which it gave no value or didn't finish, the electronic permittivity was typically 6% from the measured one, and no crystal's mean error was much over 10%, except in two compounds of Eu, whose values were 20 and 51% too high."}, "notes": ["The indices and the reflectance, at normal incidence, hold well below the gap and above the vibrations, and the polarisability is by Clausius and Mossotti's relation.", "Tensors have x along a and y in the plane of a and b, and a Born tensor is that of the atom at its site's listed position, with a row for each direction of the field. An element's sites are numbered in the structure's order.", "The structure's stability wasn't tested in HSE06.", "The remaining notes are on the crystal's structure and ground state.", "r²SCAN's large moments can open a gap in a chalcogenide or pnictide of Fe, Co or Ni that is really a metal, as FeSe is, though a real gap may also be over twice as wide.", "r²SCAN can choose the wrong magnetic order, or give one to a crystal that really has none."], "caution": "Some of these results are doubtful; see the notes after them.", "structure": {"cell": {"a": 9.891}, "sites": [["Ni", "4a", 0, 0, 0], ["Ga", "4c", 0.25, 0.25, 0.25], ["Cr", "16e", 0.6306, 0.6306, 0.6306], ["S", "16e", 0.384, 0.384, 0.384], ["S", "16e", 0.87, 0.87, 0.87]], "relaxed_in": "r²SCAN", "starting_structure": "a guess, made by putting other elements into another crystal's structure, and relaxing or resizing it with learned potentials"}, "values": {"electronic_permittivity": 8.9, "refractive_index": 2.98, "principal_refractive_indices": [2.984, 2.984, 2.984], "birefringence": 0.0, "reflectance_below_the_gap": 0.248, "electronic_polarisability_Å3_per_formula_unit": 41.9, "electronic_permittivity_tensor": [[8.9, 0, 0], [0, 8.9, 0], [0, 0, 8.9]], "born_charges_e": [{"site": "Ni", "mean": 0.02}, {"site": "Ga", "mean": 3.09}, {"site": "Cr", "mean": 2.13, "tensor": [[2.13, 0.49, 0.49], [0.49, 2.13, 0.49], [0.49, 0.49, 2.13]]}, {"site": "S1", "mean": -1.85, "tensor": [[-1.85, -0.24, -0.24], [-0.24, -1.85, -0.24], [-0.24, -0.24, -1.85]]}, {"site": "S2", "mean": -1.06, "tensor": [[-1.06, 0.29, 0.29], [0.29, -1.06, 0.29], [0.29, 0.29, -1.06]]}]}, "ground_state": {"method": "r²SCAN", "program": "dft", "energy_above_hull_meV_per_atom": 0, "magnetic_order": "antiferromagnetic"}, "notes_on_the_results": {"notes": ["Those differ slightly, which adds to the error of any difference between the runs, and can by itself fail a check.", "The field's first k-mesh was too coarse, so HSE06's response is from a finer one.", "Where the gap without exact exchange is narrow or closed, as it is here, HSE06's electronic permittivity can be far off.", "The remaining notes are on the crystal's structure and ground state.", "In its magnetic order, a distortion strains the crystal by up to 2.0% and shifts atoms by up to 0.08 Å, which is averaged out in the structure that is given."]}, "run_times": {"this_property": ["HSE06 single point (28 atoms, 3×3×3 k-mesh, spin-polarised): 73 s on 16 vCPUs (AMD EPYC).", "HSE06 DFPT permittivity and Born charges with their ground state (28 atoms, 3×3×3 k-mesh, spin-polarised): 2.2 h on 32 vCPUs (AMD EPYC).", "PBEsol+U single point, 2 runs (28 atoms, 36 k-points, spin-polarised): 21 to 26 s each on 4 vCPUs (AMD EPYC).", "PBEsol+U single point (28 atoms, 96 k-points, spin-polarised): 19 s on 16 vCPUs (AMD EPYC).", "PBEsol+U search for the lowest filling of the orbitals (28 atoms, 8 k-points, spin-polarised, light settings): 86 s on 4 vCPUs (AMD EPYC).", "PBEsol+U single point with band energies, 2 runs (28 atoms, 96 k-points, spin-polarised): 22 s (bands at 6 k-points) and 37 s (bands at 40 k-points) on 16 vCPUs (AMD EPYC).", "HSE06 DFPT permittivity and Born charges with their ground state (28 atoms, 64 k-points, further k-points of its own for the field's response, spin-polarised): 23 min on 32 vCPUs (AMD EPYC).", "Together these used 82 vCPU-hours."]}}